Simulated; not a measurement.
{"material": "amorphous Hf₉₁Sc₉ oxynitride with 29% N", "family": "amorphous high-κ oxides", "design": {"base": "Hf", "second": "Sc", "second_percent": 9, "third": null, "third_percent": 0, "fourth": null, "fourth_percent": 0, "nitrogen": 29}, "nominal_atomic_percent": {"Hf": 33.61, "N": 18.29, "O": 44.78, "Sc": 3.32}, "method": "The learned potential PET-MAD-S 1.6 cooled 6 melts of about 102 atoms (starting temperature 4400 to 4500 K) at 96 to 300 K/ps, with its pressure corrected to DFT's, to 45% of their starting temperature, and then to 300 K in a few ps. r²SCAN+rVV10 then relaxed each glass's atoms and volume at 0 K. Springs kept the hot anions from pairing. So fast a quench leaves more disorder than a real glass has, and the composition may really crystallise or unmix. VASP then calculated the cells in r²SCAN+rVV10 at one k-point, without spin. A learned potential proposes how the ions follow a strain or a field, and directions in which it slides are pinned. That can leave one cell's modulus a fifth too high. The moduli are Voigt's averages, an upper bound. Neighbours are counted within 1.32 times the cation's usual distance to its three nearest anions, and their means are over the cations. The mean bond length averages each kind of bond's median. The formation energy is from the elements' crystals and molecules, with no correction. The electrons' responses are plain r²SCAN's. The spectrum is of independent electrons on a finer mesh, with the empty bands raised by HSE06's shift. Tauc's line is fitted where α is 30,000 to 200,000 per cm, and no gap is given where it ends well below the cells' lowest transitions. The index is at 633 nm, from ε∞ in a finite field, with that spectrum's dispersion.", "check_against_measurements": {"summary": "Against measurements on dense films and bulk glasses of oxides and oxynitrides, this method's mean error, and its root-mean-square error in a change, were: density 1% low and 5% (45 cases); Young's modulus 18% low and 21% (29 cases); index 1% high and 3% (34 cases); dielectric constant κ 3% low and 37% (76 cases); Tauc gap 13% low and 23% (31 cases, and 1 with no value). Over amorphous materials of all sorts, they were 1% high and 2% for 50 bond lengths, and 1% high and 13% for 53 coordination numbers. No formation energy or thermal conductivity was compared.", "properties": {"density": {"bar": "met", "least_change_taken_as_resolved": "12%"}, "Young's modulus": {"bar": "missed, with an error in a change of 21% (23% among films), against a bar of 11% and 64% for predicting no change", "least_change_taken_as_resolved": "26%"}, "refractive index": {"bar": "missed, with an error in a change of 4.1% among films, against a bar of 3.5% and 19% for predicting no change", "least_change_taken_as_resolved": "7%"}, "dielectric constant κ": {"bar": "missed, with an error in a change of 37% (45% among films), against a bar of 15% and 90% for predicting no change", "least_change_taken_as_resolved": "57%"}, "Tauc gap": {"bar": "missed, with an error in a change of 23%, against a bar of 9% and 39% for predicting no change", "least_change_taken_as_resolved": "26%"}, "mean bond length": {"bar": "missed, with an error in a change of 2.7% among films, against a bar of 2% and 22% for predicting no change", "least_change_taken_as_resolved": "4%"}, "mean coordination number": {"bar": "missed, with an error in a change of 13% (15% among films), against a bar of 10% and 69% for predicting no change", "least_change_taken_as_resolved": "17%"}}}, "density_g_per_cm3": {"mean": 9.403, "standard_error": 0.099, "cells": 6}, "youngs_modulus_gpa": {"mean": 166.37, "standard_error": 8.783, "cells": 6}, "refractive_index": {"mean": 2.32, "standard_error": 0.018, "cells": 4}, "static_dielectric_constant": {"mean": 22.069, "standard_error": 1.189, "cells": 4}, "tauc_gap_ev": {"mean": 3.755, "standard_error": 0.087, "cells": 4}, "mean_coordination": {"mean": 6.035, "standard_error": 0.078, "cells": 6}, "mean_bond_length_angstrom": {"mean": 2.128, "standard_error": 0.007, "cells": 6}, "formation_energy_ev_per_atom": {"mean": -3.111, "standard_error": 0.012, "cells": 6}, "neighbours": {"Hf": {"N": {"number": 2.015, "median_distance_angstrom": 2.14}, "O": {"number": 4.058, "median_distance_angstrom": 2.121}}, "N": {"Hf": {"number": 3.705, "median_distance_angstrom": 2.14}, "Sc": {"number": 0.232, "median_distance_angstrom": 2.136}}, "O": {"Hf": {"number": 3.051, "median_distance_angstrom": 2.121}, "Sc": {"number": 0.318, "median_distance_angstrom": 2.126}}, "Sc": {"N": {"number": 1.3, "median_distance_angstrom": 2.136}, "O": {"number": 4.35, "median_distance_angstrom": 2.126}}}, "spectrum": {"note": "Near and below the gap it includes the defect states that so fast a quench leaves.", "photon_energy_ev": [2.8, 3.3, 3.8, 4.3, 4.8, 5.3, 5.8, 6.3, 6.8], "epsilon_2": [0.0, 0.006, 0.132, 0.512, 1.679, 2.866, 3.992, 4.904, 5.351]}, "notes_on_the_results": {"remarks": ["1 of the 6 melts showed Bragg peaks at first, and ended amorphous only when cooled again, faster.", "HSE06's highest filled and lowest empty levels at Γ, which may be a defect's, lie 3.24, 3.39, 3.96, 3.57 eV apart in the cells. It puts the six levels on each side of the gap 0.87 eV further apart, on average, than r²SCAN does.", "Tauc's line is fitted to the cells' mean r²SCAN spectrum of independent electrons, raised by that much, where α is 30,000 to 200,000 cm⁻¹. α first reaches 10,000 cm⁻¹ at 3.85 eV and 100,000 cm⁻¹ at 4.60 eV.", "The cells' own indices are 2.298, 2.287, 2.324, 2.370, and those cells' mean density is 9.358 g/cm³."]}, "run_times": ["melt and quench on the learned potential PET-MAD-S 1.6 (with VASP's single points, to correct its pressure), 6 runs (100 to 103 atoms): 7,087 to 12,135 s each on 4 vCPUs (AMD EPYC).", "r²SCAN+rVV10 relaxation in VASP, 6 runs (100 to 103 atoms): 313 to 2,900 s each on 16 vCPUs (AMD EPYC, Intel Xeon).", "r²SCAN response to a field in VASP, 4 runs (100 to 103 atoms): 1,520 to 2,708 s each on 16 vCPUs (AMD EPYC).", "r²SCAN+rVV10 force constants in VASP, 4 runs (100 to 103 atoms): 795 to 1,252 s each on 16 vCPUs (AMD EPYC, Intel Xeon).", "r²SCAN+rVV10 elastic constants in VASP, 6 runs (100 to 103 atoms): 1,002 to 2,266 s each on 16 vCPUs (AMD EPYC).", "HSE06 levels in VASP, 4 runs (100 to 103 atoms): 208 to 375 s each on 16 vCPUs (AMD EPYC, Intel Xeon).", "r²SCAN optical spectrum in VASP, 4 runs (100 to 103 atoms): 626 to 718 s each on 16 vCPUs (AMD EPYC, Intel Xeon)."]}